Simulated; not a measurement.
{"property": "hyperfine couplings of a paramagnetic defect, as ESR and ENDOR would see them", "host": "wurtzite AlN", "formula": "AlN", "defect": "Au on a site of Al", "symbol": "Au_Al", "charge": 2, "spin_S": "1", "method": "Every coupling is calculated by DFT, and not measured, in the plane-wave PAW program VASP 6.6.1 (a patched build), with the tensors as in Szász, Hornos, Marsman and Gali (Phys. Rev. B 88, 075202). Each is under its method's name: the screened hybrid HSE06; DD-PBE0, an unscreened hybrid with a share of 1/ε∞ = 0.236 of exact exchange (with ε∞ from r²SCAN in our DFT code); the meta-GGA r²SCAN; or the GGA PBEsol. With less exact exchange a trapped carrier tends to spread further. The cell has 160 sites, on r²SCAN's lattice from our DFT code, with the Γ point alone, a cutoff of 400 eV and the PAW files Al_GW, Au and N. The starting structure and the spin came from an earlier search over sites, shapes and spins, in r²SCAN and HSE06 in our DFT code. HSE06 relaxed it at that spin, aiming at forces under 0.05 eV/Å. Each method was then made self-consistent at that one structure and spin, from HSE06's orbitals. To show the one k-point's error, which is probably smaller in the hybrids, PBEsol was also run on a 2×2×2 Monkhorst–Pack mesh. The contact term includes VASP's perturbative term for the core's polarisation at Au and N, which VASP finds with a GGA's potential in every method. It leaves out the frozen core's polarisation at Al. No quadrupole coupling is given for Au, as the field gradient there depends too much on the PAW file or on spin–orbit coupling. No zero-field splitting is given, since this method can't give one for spins on heavier atoms or on separate anions. The calculation is scalar-relativistic, with no spin–orbit coupling, and so has no g shift and no orbital term. It has no vibrations either. Nuclear spins, moments and abundances are from EasySpin's table, after Stone (IAEA INDC(NDS)-0658 and 0650).", "lab_check": "For transition-metal guests' own nuclei, the method missed its check against 28 measured couplings: HSE06's median error in a coupling's size was 39%, with 8 within 30%. DD-PBE0's was 39%, r²SCAN's 51% and PBEsol's 48%. Even the 16 d³ and d⁵ ions of V to Fe, which have little orbital moment, were all too small in size in HSE06, by 30 to 57%. The 5 d⁷ and d⁸ ions of Co, Ni and Cu, whose orbital term is left out, were all too large, by 15 to 216%. For nuclei other than transition-metal guests' own, the method passed its check against 73 measured couplings of 45 centres: HSE06's median error in a coupling's size was 7%, with 65 within 30%. DD-PBE0's was 7%, r²SCAN's 10% and PBEsol's 19%. HSE06's median error in 16 measured quadrupole couplings' sizes was 8%, and 58 of 71 centres had the point group of their source's model. Signs weren't checked, and many of the measured values were read from abstracts or from others' tables. Another 8 measured centres have no finished calculation.", "known_error": "In tests in HSE06 on a few centres, the largest coupling of the atom with the most spin changed by up to 7% in a cell twice as large (5 centres, in SiC, AlN, Si₃N₄ and HfO₂), by up to 3% with a higher cutoff and finer grids (9 centres), and by under 1% when relaxed further (10). In the first two of those tests, weaker couplings changed by up to 11% and 6%. All of those were at the Γ point. For five more centres in smaller cells of InGaZnO₄, In₂O₃ and ZnO, three of them at a mean-value point, the higher cutoff and finer grids changed none by over 4%. In narrower gaps the spin reaches further, and the errors are larger: for Se⁺ in Si, in PBEsol, 512 sites on a mesh changed the nearest Si's coupling by about 20%, and a weaker one by over a factor of two. Each PAW file was tested on a few small radicals or free ions, against all-electron X2C in PySCF in the same functional, with the coupling's operator by our own code. Each isotope below has VASP's error in a for the worst test with s-like spin, and for the worst with pure p or d spin, whose a comes from polarisation alone, where there was such a test. Those errors are percentages of the all-electron HSE06 value, and a positive one lies on the side away from zero. With p or d spin, much of r²SCAN's and PBEsol's difference from HSE06 in a is this error in the core's treatment, so b and the atoms' spins compare the functionals more fairly. The field gradients weren't tested in that way. Quadrupole couplings of B, Zn, Ga, Ge and In may be somewhat off. Searching 47 defects again, with three times the random moves, found a state that was over 0.1 eV lower at 5 of their 154 stable charges (3%), all in oxides.", "definitions": "Couplings are for H = S·A·I, with the state's whole spin S, and include the sign of the isotope's magnetic moment. The isotropic part a is the contact term. The axial part b is half of the dipolar principal value of largest size, so an axial tensor has a + 2b along its axis and a − b across it. At g = 2, 28.0 MHz splits a line by 1 mT. Vzz is the electric field gradient's principal value of largest size, and η is |Vxx − Vyy|/|Vzz|. In the methods other than HSE06, b and Vzz are from the principal values whose axes lie nearest to HSE06's. An atom's spin is the net spin, in electrons, of all the space that is nearer to it than to any other atom, so a vacancy's is shared among its neighbours. The parts by angular momentum are those within its PAW sphere, which misses much of a diffuse orbital and can take in some of a neighbour's. Places are in Å from the defect's middle. They and the axes are in the Cartesian frame of the primitive cell below. A small v is a vacancy.", "notes": ["Spin lies in the d shell of Au. Except in high-spin d⁵ and octahedral d³, the missing orbital term can change its couplings by up to a factor of three, or even their sign.", "The quadrupole coupling of Al may be somewhat too small, through its PAW file."], "structure_in_HSE06": {"in_words": "One Au lies on a 4-fold site of Al, with 5 N at 2.07 to 2.63 Å.", "atoms_as_element_x_y_z_spin": ["Au 0.00 0.00 0.00 0.41", "N 0.00 0.00 2.07 0.00", "N 1.78 -1.02 -0.40 0.42", "N -1.78 -1.02 -0.41 0.42", "N 0.00 2.06 -0.41 0.42", "N 0.00 0.00 -2.63 0.02"]}, "spin_on_all_atoms_by_element": {"HSE06": {"Al": 0.04, "Au": 0.41, "N": 1.55}, "DD-PBE0": {"Al": 0.04, "Au": 0.41, "N": 1.55}, "r²SCAN": {"Al": 0.05, "Au": 0.44, "N": 1.51}, "PBEsol": {"Al": 0.09, "Au": 0.44, "N": 1.48}, "PBEsol on the mesh": {"Al": 0.09, "Au": 0.45, "N": 1.46}}, "isotopes": {"¹⁹⁷Au": {"I": "3/2", "γ/2π_MHz/T": 0.741, "Q_barn": 0.547, "natural_abundance_percent": 100.0, "tests_on_radicals": {"with pure d spin": {"all_electron_a_in_HSE06_MHz": -179, "VASP's_error_percent": {"HSE06": -9, "PBEsol": 14}}, "with s-like spin": {"all_electron_a_in_HSE06_MHz": 2786, "VASP's_error_percent": {"HSE06": 5, "r²SCAN": 8, "PBEsol": 12}}, "VASP's_error_in_b_in_HSE06_percent": 25}}, "¹⁴N": {"I": "1", "γ/2π_MHz/T": 3.078, "Q_barn": 0.02044, "natural_abundance_percent": 99.632, "tests_on_radicals": {"with s-like spin": {"all_electron_a_in_HSE06_MHz": 127, "VASP's_error_percent": {"HSE06": 2, "r²SCAN": 13, "PBEsol": 5}}, "with pure p spin": {"all_electron_a_in_HSE06_MHz": 26.2, "VASP's_error_percent": {"HSE06": 6, "r²SCAN": 67, "PBEsol": 22}}, "VASP's_error_in_b_in_HSE06_percent": 3}}, "²⁷Al": {"I": "5/2", "γ/2π_MHz/T": 11.103, "Q_barn": 0.1466, "natural_abundance_percent": 100.0, "tests_on_radicals": {"with s-like spin": {"all_electron_a_in_HSE06_MHz": 640, "VASP's_error_percent": {"HSE06": -1, "r²SCAN": -5, "PBEsol": 0}}, "with pure p spin": {"all_electron_a_in_HSE06_MHz": -118, "VASP's_error_percent": {"HSE06": 4, "r²SCAN": 11, "PBEsol": -4}}, "VASP's_error_in_b_in_HSE06_percent": 0}}}, "about_the_shells": "No symmetry was imposed on the runs. The approximate point group has those of the crystal's operations that keep the nearby atoms within 0.07 Å (0.2 Å in a flexible network, if its bonds match), and the main spins and their couplings within 15%, in HSE06 or on a mesh if one was run. Spins and tensors are averaged over it, since the supercell and its k-point often have less symmetry than the defect. Where they split like nuclei by more than that, the group found is too low. A shell is the nuclei of one element that lie about as far from the defect's middle and whose principal values match within about 5% of the largest, by symmetry or by chance. Its values are their mean, and its place, neighbours and axis are those of one of them. Only the defect's own atoms, those with the most spin and the most strongly coupled are given, and none that lies nearly as close to the defect's image in the next cell. The values are for one frozen structure, whose spin can be gathered on fewer atoms than ESR finds. A real centre that hops or tunnels between like distortions shows their average, and one on another of the host's sites may differ.", "approximate_point_group": "C3v", "shells": [{"nucleus": "¹⁹⁷Au", "count": 1, "role": "the defect's own", "place_Å": "0.00 0.00 0.00", "from_the_nearest_atom_with_the_most_spin_Å": 2.09, "neighbours": "4 N at 2.07 to 2.10 Å", "spin_on_each_atom": {"HSE06": 0.406, "DD-PBE0": 0.409, "r²SCAN": 0.439, "PBEsol": 0.44, "PBEsol on the mesh": 0.446}, "spin_in_its_sphere_in_HSE06": {"s": -0.02, "p": 0.116, "d": 0.3}, "isotropic_a_MHz": {"HSE06": -99.6, "DD-PBE0": -98.6, "r²SCAN": -84.1, "PBEsol": -49.6, "PBEsol on the mesh": -49.6}, "core's_part_of_a_in_HSE06_MHz": -26.1, "axial_b_MHz": {"HSE06": -14.5, "DD-PBE0": -14.5, "r²SCAN": -13.0, "PBEsol": -12.3, "PBEsol on the mesh": -12.5}, "principal_values_in_HSE06_MHz": [-129, -85.1, -85.1], "axis_of_b_in_HSE06": "0.00 0.00 1.00"}, {"nucleus": "¹⁴N", "count": 3, "role": "the one with the most spin in HSE06", "place_Å": "-1.78 -1.02 -0.41", "neighbours": "3 Al at 1.89 to 1.92 Å and 1 Au at 2.09 Å", "spin_on_each_atom": {"HSE06": 0.424, "DD-PBE0": 0.422, "r²SCAN": 0.388, "PBEsol": 0.347, "PBEsol on the mesh": 0.348}, "spin_in_its_sphere_in_HSE06": {"s": 0.009, "p": 0.289}, "isotropic_a_MHz": {"HSE06": 4.78, "DD-PBE0": 4.6, "r²SCAN": 11.4, "PBEsol": 4.08, "PBEsol on the mesh": 4.33}, "core's_part_of_a_in_HSE06_MHz": -10.8, "axial_b_MHz": {"HSE06": 8.9, "DD-PBE0": 8.84, "r²SCAN": 7.8, "PBEsol": 6.06, "PBEsol on the mesh": 6.08}, "principal_values_in_HSE06_MHz": [22.6, -6.26, -1.98], "axis_of_b_in_HSE06": "0.85 0.49 0.19", "quadrupole_coupling_eQVzz/h_MHz": {"HSE06": 5.26, "DD-PBE0": 5.24, "r²SCAN": 4.76, "PBEsol": 4.14, "PBEsol on the mesh": 4.2}, "η_in_HSE06": 0.08}, {"nucleus": "²⁷Al", "count": 6, "place_Å": "1.63 2.76 0.26", "from_the_nearest_atom_with_the_most_spin_Å": 1.89, "neighbours": "4 N at 1.86 to 1.89 Å", "spin_on_each_atom": {"HSE06": 0.005, "DD-PBE0": 0.005, "r²SCAN": 0.006, "PBEsol": 0.009, "PBEsol on the mesh": 0.01}, "spin_in_its_sphere_in_HSE06": {"s": -0.001, "p": -0.001, "d": 0.005}, "isotropic_a_MHz": {"HSE06": -5.97, "DD-PBE0": -5.78, "r²SCAN": -4.58, "PBEsol": -2.11, "PBEsol on the mesh": -0.89}, "axial_b_MHz": {"HSE06": 0.82, "DD-PBE0": 0.82, "r²SCAN": 0.84, "PBEsol": 0.98, "PBEsol on the mesh": 0.99}, "principal_values_in_HSE06_MHz": [-6.88, -6.69, -4.33], "axis_of_b_in_HSE06": "0.80 0.48 0.37", "quadrupole_coupling_eQVzz/h_MHz": {"HSE06": 4.92, "DD-PBE0": 4.93, "r²SCAN": 4.56, "PBEsol": 4.49, "PBEsol on the mesh": 4.49}, "η_in_HSE06": 0.61}, {"nucleus": "²⁷Al", "count": 3, "place_Å": "-1.63 -0.94 -2.32", "from_the_nearest_atom_with_the_most_spin_Å": 1.92, "neighbours": "4 N at 1.86 to 1.92 Å", "spin_on_each_atom": {"HSE06": -0.001, "DD-PBE0": 0.0, "r²SCAN": -0.001, "PBEsol": 0.001, "PBEsol on the mesh": 0.001}, "spin_in_its_sphere_in_HSE06": {"s": -0.001, "p": -0.003, "d": 0.002}, "isotropic_a_MHz": {"HSE06": -6.49, "DD-PBE0": -6.47, "r²SCAN": -6.14, "PBEsol": -4.81, "PBEsol on the mesh": -4.92}, "axial_b_MHz": {"HSE06": 0.22, "DD-PBE0": 0.23, "r²SCAN": 0.2, "PBEsol": 0.22, "PBEsol on the mesh": 0.22}, "principal_values_in_HSE06_MHz": [-6.86, -6.57, -6.05], "axis_of_b_in_HSE06": "0.22 0.13 0.97", "quadrupole_coupling_eQVzz/h_MHz": {"HSE06": 7.24, "DD-PBE0": 7.24, "r²SCAN": 6.78, "PBEsol": 6.6, "PBEsol on the mesh": 6.56}, "η_in_HSE06": 0.93}, {"nucleus": "¹⁴N", "count": 6, "place_Å": "-4.68 -0.90 -0.37", "from_the_nearest_atom_with_the_most_spin_Å": 2.91, "neighbours": "4 Al at 1.87 to 1.90 Å", "spin_on_each_atom": {"HSE06": 0.037, "DD-PBE0": 0.037, "r²SCAN": 0.042, "PBEsol": 0.046, "PBEsol on the mesh": 0.04}, "spin_in_its_sphere_in_HSE06": {"s": 0.001, "p": 0.028}, "isotropic_a_MHz": {"HSE06": 1.24, "DD-PBE0": 1.22, "r²SCAN": 1.76, "PBEsol": 0.91, "PBEsol on the mesh": 1.11}, "core's_part_of_a_in_HSE06_MHz": -1.04, "axial_b_MHz": {"HSE06": 1.09, "DD-PBE0": 1.09, "r²SCAN": 1.21, "PBEsol": 1.23, "PBEsol on the mesh": 1.05}, "principal_values_in_HSE06_MHz": [3.42, 0.15, 0.14], "axis_of_b_in_HSE06": "1.00 0.00 0.02", "quadrupole_coupling_eQVzz/h_MHz": {"HSE06": 0.1, "DD-PBE0": 0.1, "r²SCAN": 0.13, "PBEsol": 0.15, "PBEsol on the mesh": 0.1}}, {"nucleus": "¹⁴N", "count": 1, "place_Å": "0.00 0.00 2.07", "from_the_nearest_atom_with_the_most_spin_Å": 3.21, "neighbours": "3 Al at 1.96 Å and 1 Au at 2.07 Å", "spin_on_each_atom": {"HSE06": 0.002, "DD-PBE0": 0.003, "r²SCAN": 0.034, "PBEsol": 0.057, "PBEsol on the mesh": 0.056}, "spin_in_its_sphere_in_HSE06": {"s": 0.001, "p": 0.003}, "isotropic_a_MHz": {"HSE06": 1.3, "DD-PBE0": 1.25, "r²SCAN": 1.85, "PBEsol": 0.87, "PBEsol on the mesh": 0.84}, "core's_part_of_a_in_HSE06_MHz": -0.2, "axial_b_MHz": {"HSE06": -1.72, "DD-PBE0": -1.71, "r²SCAN": -1.2, "PBEsol": -0.89, "PBEsol on the mesh": -0.88}, "principal_values_in_HSE06_MHz": [3.02, 3.02, -2.14], "axis_of_b_in_HSE06": "0.00 0.00 1.00", "quadrupole_coupling_eQVzz/h_MHz": {"HSE06": 6.33, "DD-PBE0": 6.31, "r²SCAN": 5.91, "PBEsol": 5.41, "PBEsol on the mesh": 5.43}, "η_in_HSE06": 0.0}, {"nucleus": "²⁷Al", "count": 3, "place_Å": "1.60 -0.92 2.70", "from_the_nearest_atom_with_the_most_spin_Å": 3.11, "neighbours": "4 N at 1.87 to 1.96 Å", "spin_on_each_atom": {"HSE06": 0.002, "DD-PBE0": 0.002, "r²SCAN": 0.003, "PBEsol": 0.003, "PBEsol on the mesh": 0.003}, "spin_in_its_sphere_in_HSE06": {"p": 0.001}, "isotropic_a_MHz": {"HSE06": 2.09, "DD-PBE0": 2.13, "r²SCAN": 1.88, "PBEsol": 1.52, "PBEsol on the mesh": 1.53}, "axial_b_MHz": {"HSE06": 0.34, "DD-PBE0": 0.35, "r²SCAN": 0.41, "PBEsol": 0.49, "PBEsol on the mesh": 0.51}, "principal_values_in_HSE06_MHz": [2.78, 1.97, 1.52], "axis_of_b_in_HSE06": "0.64 -0.37 0.67", "quadrupole_coupling_eQVzz/h_MHz": {"HSE06": 6.32, "DD-PBE0": 6.32, "r²SCAN": 5.85, "PBEsol": 5.71, "PBEsol on the mesh": 5.75}, "η_in_HSE06": 0.48}, {"nucleus": "¹⁴N", "count": 1, "place_Å": "0.00 0.00 -2.63", "from_the_nearest_atom_with_the_most_spin_Å": 3.03, "neighbours": "4 Al at 1.91 to 2.13 Å", "spin_on_each_atom": {"HSE06": 0.024, "DD-PBE0": 0.024, "r²SCAN": 0.019, "PBEsol": 0.015, "PBEsol on the mesh": 0.014}, "spin_in_its_sphere_in_HSE06": {"s": 0.001, "p": 0.018}, "isotropic_a_MHz": {"HSE06": 0.72, "DD-PBE0": 0.7, "r²SCAN": 0.6, "PBEsol": -0.1, "PBEsol on the mesh": -0.11}, "core's_part_of_a_in_HSE06_MHz": -0.7, "axial_b_MHz": {"HSE06": 0.17, "DD-PBE0": 0.17, "r²SCAN": 0.02, "PBEsol": -0.15, "PBEsol on the mesh": -0.17}, "principal_values_in_HSE06_MHz": [1.07, 0.55, 0.55], "axis_of_b_in_HSE06": "0.00 0.00 1.00", "quadrupole_coupling_eQVzz/h_MHz": {"HSE06": 2.48, "DD-PBE0": 2.47, "r²SCAN": 2.4, "PBEsol": 2.31, "PBEsol on the mesh": 2.33}, "η_in_HSE06": 0.0}], "agreement_between_methods": {"about": "Each is against HSE06. The overlap is 1 − Σ|s − s′|/Σ(|s| + |s′|) over all atoms, and is 1 where their spins are the same. The counts and the mean are over the shells above that have a principal value of 5 MHz or more in HSE06, and the mean is of the changes' sizes, in the principal value whose axis lies nearest to that of HSE06's largest. DD-PBE0 has nearly HSE06's share of exact exchange in this host, so their agreement is little test.", "DD-PBE0": {"overlap_of_the_atoms'_spins": 1.0, "shells_with_the_same_sign_of_a": "4 of 4", "same_strongest_shell": true, "mean_change_in_the_largest_principal_value_percent": 1}, "r²SCAN": {"overlap_of_the_atoms'_spins": 0.94, "shells_with_the_same_sign_of_a": "4 of 4", "same_strongest_shell": true, "mean_change_in_the_largest_principal_value_percent": 15}, "PBEsol": {"overlap_of_the_atoms'_spins": 0.88, "shells_with_the_same_sign_of_a": "4 of 4", "same_strongest_shell": true, "mean_change_in_the_largest_principal_value_percent": 37}}, "host_crystal": {"space_group": "P6_3mc", "primitive_cell_Å": ["3.1071 0.0000 0.0000", "-1.5536 2.6908 0.0000", "0.0000 0.0000 4.9789"], "supercell_matrix": [[-4, 0, 0], [1, -2, 2], [2, 5, 0]], "nearest_image_Å": 12.4}, "run_times": ["a rough start in PBEsol or PBEsol+U, an HSE06 relaxation, and the couplings in HSE06 and then in the three other methods, and in PBEsol on a mesh, in VASP (160 atoms): 3,139 s on 16 vCPUs (Intel Xeon)."]}